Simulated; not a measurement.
{"formula": "CoCr2Se4", "space_group": "C2/m", "property": "magnetic ground state among collinear orders", "method": {"name": "r²SCAN", "program": "dft", "known_error": "On insulators without a U in our tests, it told rightly whether a magnet has a net moment or is an antiferromagnet in 124 of 135, missed measured ordered moments by 0.4 μB on average, and gave an order to 9 of 22 that really have none. Its competing phases and elements may have used one too. Put on one zero, their energies agreed within 0.13 meV per atom in nine of ten, but about one magnetic run in fifty ended in another state."}, "notes": ["The moments are spins alone, and a site's is that within a sphere whose radius is about 0.4 of its atom's shortest bond.", "A label such as Se2 counts that element's sites, in the structure's order.", "A real form can lie above another if it is made at high pressure or temperature. DFT can also misrank two forms, as r²SCAN puts rutile above anatase, and hcp Co above bcc.", "r²SCAN's large moments can open a gap in a chalcogenide or pnictide of Fe, Co or Ni that is really a metal, as FeSe is, though a real gap may also be over twice as wide."], "caution": "Some of these results are doubtful; see the notes after them.", "values": {"magnetic_order": "antiferromagnetic", "kind_of_order_is_decided_in_this_method": true, "net_moment_μB_per_formula_unit": 0.0, "site_moments_μB": {"Co": [2.34, -2.34], "Cr": [2.81, -2.81], "Se2": [0.14, -0.14]}, "list_of_orders": [{"order": "the ground state's order (spins opposed in all of the Co–Cr pairs at 2.97 Å, all of the Cr–Cr pairs at 3.44 Å, none at 3.84 Å and all of the Co–Cr pairs at 4.71 Å)", "energy_meV_per_magnetic_atom": -65}, {"order": "Co opposed to Cr (spins opposed in all of the Co–Cr pairs at 2.97 Å, none of the Cr–Cr pairs at 3.44 Å, none at 3.84 Å and all of the Co–Cr pairs at 4.71 Å)", "energy_meV_per_magnetic_atom": -47}, {"order": "spins opposed in half of the Co–Cr pairs at 2.97 Å, all of the Cr–Cr pairs at 3.44 Å, all at 3.84 Å and half of the Co–Cr pairs at 4.71 Å", "energy_meV_per_magnetic_atom": -16.0}, {"order": "parallel spins (1.6 μB on Co)", "energy_meV_per_magnetic_atom": 0}]}, "structure": {"cell": {"a": 13.138, "b": 3.648, "c": 6.287, "beta": 118.1}, "sites": [["Co", "2a", 0, 0, 0], ["Cr", "4i", 0.2563, 0, 0.2748], ["Se", "4i", 0.1212, 0, 0.4528], ["Se", "4i", 0.3663, 0, 0.0283]], "relaxed_in": "r²SCAN", "starting_structure": "a calculated one from the Materials Project"}, "measured": ["The measured magnetic order is antiferromagnetic, by magnetic susceptibility (quoted by Maciążek et al., Acta Physica Polonica A, 2011).", "A real order can be non-collinear, or repeat over a longer distance than any of the few arrangements that are calculated."], "ground_state": {"method": "r²SCAN", "program": "dft", "energy_above_hull_meV_per_atom": 35}, "notes_on_the_results": {"notes": ["By their coarse meshes of k-points, the list's energies can be several meV off.", "The crystal lies 35 meV per atom above another structure of this formula, one from our own calculations in space group Fd-3m.", "Spins are opposed in all of the Co–Cr pairs at 2.97 Å and in all of the Cr–Cr pairs at 3.44 Å. The spins form alternating (001) layers, 1.5 to 2.5 Å apart.", "This is the lowest state found from 30 collinear starts. The list's distances and energies, per Co or Cr atom, are from rougher runs with fewer k-points, on one structure close to the final one. With the two compared states relaxed and with the full k-points, this state lies 44 meV per Co or Cr atom below parallel spins. The list leaves out further states, from +4.6 up. In the list, the state at 0 is a metal."]}}